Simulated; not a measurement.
{"formula": "K6AuCl5", "space_group": "C2/m", "property": "effective masses", "method": {"name": "r²SCAN+rVV10 without spin–orbit coupling or phonons, as the bare bands' conductivity masses, averaged over each edge's carriers at 300 K", "program": "The DFT code and BoltzTraP2 26.3.1", "known_error": "We have no test on bands as narrow as its holes', whose masses depend strongly on the functional, and whose real carriers often hop as small polarons, while in our tests the electrons' masses of 12 semiconductors were 8% off HSE06's."}, "notes": ["A carrier's mass is the harmonic mean over directions.", "The distance to the next band is the least at one k-point, among the states within 0.1 eV of the edge.", "Spin–orbit coupling on its heavy atoms can change the masses markedly.", "Coordinates of k are in the reciprocal axes of the conventional cell.", "The remaining notes are on the crystal's structure and ground state.", "In our tests on compounds of Rh, Ir, Pd, Pt or Au with oxygen or a halogen, the gap in r²SCAN+rVV10 was typically 30 to 50% narrower than HSE06's, which may itself be too wide.", "With spin–orbit coupling a gap in r²SCAN+rVV10 is usually too narrow, so it needn't be nearer the real one than the gap without."], "caution": "Some of these results are doubtful; see the notes after them.", "values": {"electron_mass_mₑ": 1.5, "electron_masses_by_direction_mₑ": {"at 20° from the normal to the ab plane": 1.1, "at 20° from a": 1.6, "along b": 1.8}, "electron_density_of_states_mass_mₑ": 2.3, "effective_density_of_conduction_states_at_300_K_per_cm3": 8.6e+19, "conduction_bottom_at": "zone-boundary point k = (0, 0, 0.5)", "distance_to_the_next_conduction_band_eV": 0.23, "hole_mass_mₑ": 13, "hole_masses_by_direction_mₑ": {"at 10° from [101]": 9.4, "at 10° from [10−1]": 15, "along b": 16}, "hole_density_of_states_mass_mₑ": 16, "effective_density_of_valence_states_at_300_K_per_cm3": 1.6e+21, "valence_top_at": "near k = (0.52, 0, 0.15)", "distance_to_the_next_valence_band_eV": 0.75}, "structure": {"cell": {"a": 7.711, "b": 13.349, "c": 7.708, "beta": 109.51}, "sites": [["K", "4i", 0.2579, 0, 0.7447], ["K", "8j", 0.2434, 0.3284, 0.7453], ["Au", "2a", 0, 0, 0], ["Cl", "2d", 0, 0.5, 0.5], ["Cl", "4g", 0, 0.3331, 0], ["Cl", "4h", 0, 0.1643, 0.5]], "relaxed_in": "r²SCAN+rVV10", "starting_structure": "a calculated one from the Alexandria database"}, "ground_state": {"method": "r²SCAN+rVV10", "program": "dft", "energy_above_hull_meV_per_atom": 30, "magnetic_order": "none"}, "notes_on_the_results": {"notes": ["HSE06 puts the valence top at zone-boundary point k = (0, 1, 0.5), so the holes' masses may differ from these."]}, "run_times": {"this_property": ["r²SCAN+rVV10 single point with band energies, 5 runs (12 atoms, 3×3×3 k-mesh): from 7 s (bands at 46 k-points) to 29 s (bands at 320 k-points) on 16 vCPUs (Intel Xeon), summing to 89 s.", "r²SCAN+rVV10 single point with band energies (12 atoms, 3×3×3 k-mesh, bands at 1 k-point): 13 s on 4 vCPUs (Intel Xeon).", "BoltzTraP2, band interpolation and Boltzmann transport (12 atoms, 4 bands, 543 irreducible k-points): 4 s on 4 vCPUs (Intel Xeon).", "Together these used 25 vCPU-minutes."]}}